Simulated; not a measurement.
{"formula": "Hg3AsS4Cl", "space_group": "P6_3mc", "property": "the gap in a hybrid that is tuned to an exact condition in this crystal", "method": {"name": "an optimally tuned hybrid, starting from the crystal as relaxed in r²SCAN", "program": "Our DFT code; Quantum ESPRESSO 7.5 and the patched development version 8.0dev_s227 for the tuning; Wannier90 4.0.3", "run_in": "an optimally tuned hybrid with spin–orbit coupling", "in_general": "It is a PBE-based variant of Wing et al.'s hybrid (arXiv:2012.03278). Exact exchange has a share 1/ε∞ at long range. At short range it is tuned until removing an electron from a valence Wannier function costs its level's depth. Elements beyond Ni bring spin–orbit coupling. On 16 simple solids' measured cells, ours missed measured gaps by 0.13 eV on average, 0.4 at worst, allowing for omitted zero-point motion. Quantum ESPRESSO gives the energies, Wannier90 the function, pydefect the images' term and our DFT code the bands. Our own scripts find the share and the function's level and spread, and take spin–orbit coupling and off-mesh edges from a simpler hybrid.", "caveats": ["With r²SCAN's permittivity in place of a hybrid's, this version's gaps lay 0.1 eV under the published method's on average in 16 solids, and 0.3 eV under at most."]}, "notes": ["The crystal as relaxed in r²SCAN was calculated, with no atom moved, in a hybrid based on PBE whose share of exact exchange changes smoothly with the distance between electrons, from one value to another, and is half-way at 1.3 Å. That distance, set by a range parameter of 0.2 per bohr, is held fixed. Quantum ESPRESSO and Wannier90 tuned the share, and our DFT code gave the bands.", "The share at short range was tuned on a Wannier function of the topmost isolated valence bands (15 per formula unit). Of the functions nearest to S, which make up 91% of the levels near the valence top, it had the highest mean level in a first trial. Its centre is 0.54 Å from S, and its spread is 3.89 Å².", "None of the solids behind this hybrid's stated error has an element beyond Ba, so its error here may be larger."], "caution": "Some of these results are doubtful; see the notes after them.", "values": {"band_gap_by_the_optimally_tuned_hybrid_in_eV": 2.65, "excess_of_the_least_direct_gap_over_the_band_gap_by_the_optimally_tuned_hybrid_in_eV": 0.38, "tuned_share_of_exact_exchange_at_short_range_in_%": 25.8, "spread_of_the_Wannier_function_that_it's_tuned_on_in_Å²": 3.89}, "structure": {"cell": {"a": 7.511, "c": 9.263}, "sites": [["Hg", "6c", 0.4967, 0.5033, 0], ["As", "2a", 0, 0, 0.0166], ["S", "2b", "1/3", "2/3", 0.1349], ["S", "6c", 0.1487, 0.8513, 0.3853], ["Cl", "2b", "1/3", "2/3", 0.7115]], "relaxed_in": "r²SCAN", "starting_structure": "a measured one from the Crystallography Open Database"}, "notes_on_the_results": {"notes": ["At long range the share is 15.3%, the inverse of the electronic permittivity, which by perturbation theory in r²SCAN is 6.55, the mean of the principal values 4.72, 7.47 and 7.47. One share is a rough description of screening that differs so much by direction.", "In exact theory, taking an electron out of the highest filled level costs just that level's depth. A solid's bands are too spread out to show whether a hybrid obeys this, so it is asked of the function. In a cell of 54 atoms, with 0.29 eV added for the hole's periodic images, taking the electron out cost 0.06 eV more than the depth at a share of 22%, and within 0.01 eV of the depth at a share of 26%. A straight line through those gives the tuned share, 25.8%. An error of a tenth in the images' term would move that by 2.0 points.", "Band gap in the tuned hybrid, with spin–orbit coupling: 2.65 eV, indirect, from K to a point near k = (0.01, 0, 0.23). The least direct gap is 3.03 eV, at a point near k = (0.03, 0.03, 0). Without the coupling the band gap is 2.64 eV. Here k is in the reciprocal axes of the conventional cell."]}, "run_times": {"this_calculation": ["Our DFT code, r²SCAN DFPT permittivity and Born charges with their ground state (18 atoms, 48 k-points, further k-points of its own for the field's response): 52 s on 16 vCPUs (AMD EPYC).", "pydefect, image-charge correction: 2 s on 4 vCPUs (AMD EPYC).", "Our DFT code, PBE-based global hybrid single point with band energies (18 atoms, 3×3×3 k-mesh, bands at 5 k-points): 3.1 min on 16 vCPUs (Intel Xeon).", "Our DFT code, range-separated hybrid single point (18 atoms, 3×3×3 k-mesh): 65 s on 16 vCPUs (Intel Xeon).", "Our DFT code, r²SCAN+SOC single point with band energies (18 atoms, 3×3×3 k-mesh, with a search for the band edges over many further k-points): 19 s on 16 vCPUs (AMD EPYC).", "Our DFT code, PBE-based global hybrid+SOC single point with band energies (18 atoms, 3×3×3 k-mesh, bands at 4 k-points): 7.0 min on 16 vCPUs (AMD EPYC)."]}}